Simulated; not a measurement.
{"formula": "HfAs", "space_group": "P6_3/mmc", "property": "phonon-limited electrical resistivity", "method": {"name": "Harmonic phonons and their coupling to the electrons by linear response in PBEsol, with spin–orbit coupling, and then the Boltzmann equation, whose result our own script scales to the converged plasma energy", "program": "dft", "known_error": "In our tests on 16 heavy metals it gave 0.6 to 1.3 times the measured resistivities, and typically 0.85 times."}, "notes": ["The mesh of phonons stands for a supercell 11 Å wide. The electrons' smearing of 0.4 eV, with which the phonons were calculated, can hide a weak charge-density wave. For the sums over the Fermi surface, the phonons and their coupling were interpolated onto a much denser mesh.", "The resistivity that is given without an axis is the inverse of the conductivity's mean over directions, the mean free path is a mean too, and the plasma energy a root mean square.", "In our tests on 19 superconductors, which were without spin–orbit coupling, λ in PBEsol missed the value inferred from experiment by a factor of 1.4 on average.", "It's in PBEsol since we don't run r²SCAN's linear response with spin–orbit coupling."], "caution": "Some of these results are doubtful; see the notes after them.", "values": {"resistivity_300K_microohm_cm": 40, "resistivity_by_axis_300K_microohm_cm": {"a": 34, "c": 57}, "resistivity_rise_300K_percent_per_K": 0.36, "resistivity_77K_microohm_cm": 7.0, "resistivity_of_8nm_wire_along_best_of_three_axes_300K_microohm_cm": 63, "current_weighted_mean_free_path_300K_nm": 9.7, "drude_lifetime_300K_fs": 19, "electronic_thermal_conductivity_by_wiedemann_franz_300K_W_per_m_K": 18, "plasma_energy_eV": 2.5, "plasma_energy_by_axis_eV": {"a": 2.8, "c": 2.0}, "root_mean_square_fermi_speed_1e6_m_per_s": 0.44, "states_of_both_spins_at_fermi_level_per_eV_per_atom": 0.25, "electron_phonon_coupling_lambda": 0.19, "transport_electron_phonon_coupling": 0.22, "phonon_energy_below_which_half_of_the_transport_coupling_lies_meV": 13, "phonon_energy_below_which_half_of_the_resistivity_at_77K_lies_meV": 13}, "structure": {"cell": {"a": 3.793, "c": 12.684}, "sites": [["Hf", "4f", "1/3", "2/3", 0.6172], ["As", "2a", 0, 0, 0], ["As", "2c", "1/3", "2/3", 0.25]], "relaxed_in": "r²SCAN", "starting_structure": "a calculated one from the Materials Project"}, "ground_state": {"method": "r²SCAN", "program": "dft", "energy_above_hull_meV_per_atom": 0, "magnetic_order": "none"}, "notes_on_the_results": {"notes": ["The values aren't for the structure given, but for the one to which it relaxes again in PBEsol without spin–orbit coupling, where its volume is 2.4% smaller.", "The density of states is averaged over much less than 0.1 eV, and a mean over that range differs from it.", "In μΩ cm, the resistivity is 1207 times the transport coupling, λ_tr, over the square of the plasma energy in eV, times 0.97 for how fully 300 K excites the phonons, and times 1.00 for the rest: the current favours the states that scatter least, and the bands change within kT of the Fermi level. The rise with temperature and the value at 77 K are by Ziman's formula, which at 77 K lay 10 to 80% above the full Boltzmann equation in our tests.", "The wire is a square one along a, the best of three directions at right angles, whose walls scatter every electron diffusely. Wires in other directions may differ: in our two tests on cubic metals, they gave up to 7% more in NiAl, and about twice as much in ReO₃.", "The mean free path isn't scaled to the converged plasma energy, and its convergence with the mesh for the Fermi surface wasn't checked. With an eighth of the points on the mesh for the Fermi surface, the resistivity comes out within 1%, and the wire's differs by 1%. The full mesh's density of states is within 3% of the converged one. The phonons' own mesh wasn't refined. The phonons were calculated directly at none of the wavevectors that would double the primitive cell, so an instability there could be missed.", "The remaining notes are on the crystal's structure and ground state.", "Only estimates put some other structures of this formula higher, so one may still be lower. They rest partly on a stored DFT result in the DFT code's r²SCAN+rVV10, shifted by a fit to the scale of the DFT code's r²SCAN, and partly on a structure that a learned potential relaxed, and DFT didn't."]}, "run_times": {"this_property": ["PBEsol single point, 2 runs (8 atoms): 3 s (72 k-points) and 7 s (676 k-points) on 4 vCPUs (Intel Xeon 6975P-C).", "PBEsol relaxation (8 atoms, 300 k-points, 5 steps): 15 s on 4 vCPUs (Intel Xeon 6975P-C).", "PBEsol+SOC DFPT electron–phonon coupling with its ground state, Boltzmann resistivity and Eliashberg equations (8 atoms, 243 k-points, 9-point q-mesh, 4,608-point fine k- and q-mesh): 42 min on 60 vCPUs (AMD EPYC).", "Together these used 42 vCPU-hours."]}}